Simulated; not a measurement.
{"formula": "Li7Ca2CuN4", "space_group": "Imm2", "property": "refractive index and optical absorption", "method": {"name": "r²SCAN by independent particles, moved to HSE06's gap, without excitons, local fields, phonons or spin–orbit coupling", "program": "dft", "known_error": "In our tests on 54 crystals with direct gaps over 1.2 eV, it missed the refractive index measured below the gap by 3% on average, while Abbe numbers were about a quarter too high, and absorption near the edge was often only half the measured."}, "notes": ["The onsets share the error of HSE06's gap. In our tests on 80 compounds of Cu or Ag, HSE06 missed the measured gap by 0.35 eV on average, and was usually too narrow.", "Coordinates of k are in the reciprocal axes of the conventional cell."], "caution": "Some of these results are doubtful; see the notes after them.", "values": {"refractive_index_at_long_wavelengths": 2.35, "electronic_permittivity": 5.54, "refractive_index_at_589_nm": 2.56, "refractive_index_at_589_nm_by_polarisation": {"along a": 2.77, "along b": 2.47, "along c": 2.48}, "birefringence_at_long_wavelengths": 0.301, "birefringence_at_589_nm": 0.298, "abbe_number": null, "onset_of_direct_absorption_at_1_per_μm_eV": 1.64, "onset_above_band_gap_eV": 0.25, "onset_of_direct_absorption_at_10_per_μm_eV": 2.76, "direct_absorption_at_589_nm_per_μm": 5.9, "efficiency_of_an_ideal_solar_cell_0.5_μm_thick_by_direct_absorption_percent": 24.5}, "structure": {"cell": {"a": 3.664, "b": 3.764, "c": 25.709}, "sites": [["Li", "2a", 0, 0, 0], ["Li", "2a", 0, 0, 0.1348], ["Li", "2a", 0, 0, 0.4634], ["Li", "2a", 0, 0, 0.6676], ["Li", "2b", 0, 0.5, 0.3834], ["Li", "2b", 0, 0.5, 0.7113], ["Li", "2b", 0, 0.5, 0.9198], ["Ca", "2a", 0, 0, 0.5661], ["Ca", "2b", 0, 0.5, 0.8168], ["Cu", "2b", 0, 0.5, 0.2473], ["N", "2a", 0, 0, 0.3812], ["N", "2a", 0, 0, 0.7513], ["N", "2b", 0, 0.5, 0.0011], ["N", "2b", 0, 0.5, 0.6299]], "relaxed_in": "r²SCAN", "starting_structure": "a calculated one, made by putting other elements into a structure from the Materials Project or the Crystallography Open Database and relaxing it with the learned potential PET-OMat"}, "ground_state": {"method": "r²SCAN", "program": "dft", "energy_above_hull_meV_per_atom": 16, "magnetic_order": "none"}, "notes_on_the_results": {"notes": ["Every transition is moved up by 0.87 eV, which makes the least direct gap 1.54 eV, as in HSE06. The band gap in HSE06 is 1.39 eV, and without phonons nothing is absorbed between the two.", "The transition across r²SCAN's least direct gap, at the zone-boundary point k = (0.5, 0.5, 0), is forbidden or nearly so: its Kane energy 2|p|²/m is under 0.01 eV. The first transition at that point whose mean Kane energy is 1 eV or more lies 0.12 eV higher.", "Some polarisation reaches 1 per μm at 1.63 eV, and at 2.38 eV all of them do, a spread of 0.75 eV. By axis, it is first reached at 1.63 eV along a, 2.38 eV along b and 2.38 eV along c.", "Up to 9 eV, the mean ε₂, smoothed by 0.1 eV, has peaks of 1.4 at 1.8 eV and 7.5 at 4.6 eV.", "Light of 589 nm lies above the direct gap, so the index there is the real part of a complex one, which we haven't tested and which can change fast with the wavelength. The mean index rises by 0.1672 from 656 to 486 nm, for an Abbe number of 9.3, which doesn't count, since the crystal absorbs at or near those wavelengths.", "Sunlight (AM1.5G) offers 33.2 mA/cm² above the band gap of 1.39 eV, of which a film 500 nm thick on a mirror, with no reflection at its front, absorbs 24.4 by direct transitions. With only the radiative loss of a perfect absorber with that gap, a film's efficiency would be 24.5%. That is as uncertain as the absorption near the edge.", "The shift exceeds the gap that it corrects, so the strength of the absorption near the edge is uncertain.", "The remaining notes are on the crystal's structure and ground state.", "At its size, the gap in r²SCAN is typically 20 to 40% too narrow, by our tests, and can be under half the real one."]}, "run_times": {"this_property": ["HSE06 single point with band energies (14 atoms, 128 k-points, bands at 3 k-points): 21 s on 16 vCPUs (AMD EPYC).", "r²SCAN single point with independent-particle optics (14 atoms, 200 k-points, 90 bands, k·p interpolation between the k-points): 50 s on 4 vCPUs (AMD EPYC).", "r²SCAN single point with independent-particle optics (14 atoms, 200 k-points, 1 k-point for the optics, 29 empty bands): 24 s on 4 vCPUs (AMD EPYC).", "Together these used 11 vCPU-minutes."]}}